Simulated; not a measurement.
{"formula": "LuBi3O6", "space_group": "R-3", "property": "point defect", "of": {"defect": "N on O's site", "site": ["O", "18f", 0.0526, 0.202, 0.3921]}, "method": {"name": "r²SCAN supercell at one k-point, searched from several starting structures in PBEsol, corrected for its size, and set against HSE06's band edges", "program": "VASP 6.6.1, with our DFT code for the band edges and the permittivity, and pydefect 0.10.1 for the correction", "known_error": "Twenty-four acceptors' levels were 0.26 eV from measured ones on average, and mostly too deep; formation energies were 0.5 eV off for Schottky and Frenkel pairs, nearly all in halides, and a like calculation of neutral oxygen vacancies was 0.8 eV off."}, "notes": ["Only the nearest neighbours are listed, so longer bonds may be left out. In such a compound of Bi, HSE06's gap may be too wide as well as too narrow, and the levels' depths err with it. The edges' error also passes into the formation energies of charged states, and of those with a shallow or localised carrier.", "The remaining notes are on the crystal's structure and ground state.", "With spin–orbit coupling a gap in r²SCAN is usually too narrow, so it needn't be nearer the real one than the gap without."], "caution": "Some of these results are doubtful; see the notes after them.", "structure": {"cell": {"a": 10.336, "c": 10.951}, "sites": [["Lu", "3a", 0, 0, 0], ["Lu", "3b", 0, 0, 0.5], ["Bi", "18f", 0.0494, 0.257, 0.2058], ["O", "18f", 0.021, 0.1737, 0.869], ["O", "18f", 0.0526, 0.202, 0.3921]], "relaxed_in": "r²SCAN", "starting_structure": "a calculated one from the Materials Project"}, "values": {"host_band_gap_eV": 3.45, "stable_charges": [1, -1], "further_charges_may_be_stable": true, "transition_levels": [{"charges": "+1/-1", "above_valence_band_eV": 0.96, "below_conduction_band_eV": 2.49}], "formation_energy_with_fermi_level_at_valence_band_top_eV": {"+1": 2.36, "-1": 4.28}, "formation_energy_with_fermi_level_in_mid_gap_eV": 2.55, "growth_for_these_energies": {"favours_the_defect": "most", "chemical_potentials_from_elements_at_0_K_eV": {"N": -1.03, "O": -2.14}, "in_equilibrium_with": ["the phases into which the crystal would decompose, in its place", "elemental Bi", "N₂ gas at 1000 K and 1 bar", "solid Bi₂O₃ from the Materials Project"]}}, "ground_state": {"method": "r²SCAN", "program": "our DFT code", "energy_above_hull_meV_per_atom": 67, "magnetic_order": "none"}, "notes_on_the_results": {"notes": ["Charges from +1 to −1 were calculated, in a supercell of 60 atoms whose images lie 10.3 Å apart. There, at one mean-value k-point, away from Γ, VASP relaxed ten defect structures with PBEsol, and then, with r²SCAN, the best at each charge that the defect held. A relaxation stops, often at its first step in the second functional, once it is predicted to gain under 4 meV more in the first or 8 meV in the second, and that gain is counted. One that runs out of steps may have up to 50 meV left. The size correction (after Kumagai and Oba) uses a static permittivity of 19 to 41 by axis. Of two sites it is on the one that is lowest at a charge of −1, by 0.08 eV in PBEsol. Its other charges were started only there, and on another site its levels may differ.", "Aligned by the mean electrostatic potential, HSE06's valence-band top lies 0.50 eV below r²SCAN's, and its conduction-band bottom 0.21 eV above r²SCAN's, whose gap is 2.75 eV with the supercell's settings. These values leave out spin–orbit coupling, which narrows the ground state's gap by 0.25 eV. Unless it is said below, a deep level stays put while those edges move, so its depth changes by that edge's shift.", "The level (+1/−1) is where those two charges cross, but the charge 0 may be stable between them, since the search for a trapped hole found only one that has at most a quarter of its orbital on any one atom, and whose depth this method can't give. Such a carrier can still be a small polaron that one atom shares with its neighbours. By r²SCAN or r²SCAN+rVV10, with the self-interaction taken out, most that we examined had over two thirds of their orbital on seven atoms. The charge of +1 may not be stable at all, since the state at a charge of 0 may lie lower.", "At a charge of −1, it has 3 Bi at 2.18 to 2.52 Å and 1 Lu at 2.31 Å, where O had 2 Bi at 2.12 to 2.40 Å and 1 Lu at 2.22 Å. At a charge of +1, it has 3 Bi at 2.22 to 2.28 Å and 1 Lu at 2.43 Å, where O had 2 Bi at 2.12 to 2.40 Å and 1 Lu at 2.22 Å, and lies 0.5 Å off the site.", "These energies put the crystal 67 meV per atom above its competing phases of other formulas, so it is taken as level with them, which narrows the chemical potentials' range or fixes them.", "These further numbers aren't settled. A state at a charge of 0 isn't counted, since a carrier might trap itself more deeply. If it is counted, then by r²SCAN's own states, at +1, 0 and −1, the metastable (0/−1) lies 0.88 eV above the valence-band top. At a charge of 0 the search for a trapped hole found one that is bound by 0.85 eV, but only 21% of it lies on its leading atom. The distortion that traps the hole costs 0.79 eV, so that its light would peak at 1.81 eV.", "N₂ and O₂ are taken as no richer than at 1000 K and 1 bar, and all else is at 0 K. No growth is in equilibrium with so unstable a crystal. Its own atoms' chemical potentials are on average 0.07 eV higher than those that are used, and one element's may be many times that, which would shift the formation energies, but not the levels.", "The remaining notes are on the crystal's structure and ground state.", "Without spin–orbit coupling, a wide gap in r²SCAN of an oxide of Bi is typically within about 10% of the measured edge of absorption."]}, "run_times": {"this_property": ["Our DFT code, r²SCAN single point (20 atoms, 54 k-points): 15 s on 4 vCPUs (AMD EPYC).", "Our DFT code, HSE06 single point with band energies (20 atoms, 54 k-points, bands at 1 k-point): 2.3 min on 16 vCPUs (AMD EPYC).", "Our DFT code, r²SCAN single point with band energies (20 atoms, 54 k-points, bands at 4 k-points): 6 s on 4 vCPUs (AMD EPYC 9R45).", "Our DFT code, r²SCAN DFPT Γ-point phonons, permittivity and Born charges with their ground state (20 atoms, 54 k-points, further k-points of its own for the field's response): 3.7 min on 4 vCPUs (Intel Xeon 6975P-C).", "pydefect, finite-size charge corrections, 16 runs: 2 to 3 s each on 4 vCPUs, summing to 33 s.", "Its runs, timed or not, include those on the perfect crystal, and any on an element, but not those behind its hull of competing phases."]}}